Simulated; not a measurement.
{"formula": "TiCoRhIr", "space_group": "Pmmm", "property": "orbital make-up of the electronic states", "method": {"name": "r²SCAN, with Löwdin's projections of the states", "program": "our DFT code", "known_error": "In our tests on 61 crystals, our DFT code and VASP agreed within 0.05 eV on a centre and 1 point on a share nine times in ten, but another choice of orbitals often changes a share by 10 to 60% of itself, and typically moves a centre by 0.1 eV, or by 0.3 for an early metal's d and 0.7 for a metal's p."}, "notes": ["Our DFT code projects the states on free atoms' orbitals, made orthogonal by Löwdin's method, and our own script averages over energy, so counts and shares are approximate.", "A shell's centre is the mean energy of the middle 80% of its filled states, over all its element's atoms, and its marks are the means around their 10% and 90% points. Its count includes its share of the bonds, so a formally empty shell has one too.", "Energies are from the Fermi level, and states are counted down to −12 eV, or −17 for Ti 3d. A shell may have gaps between its marks, so its centre is a mean and needn't be a level. Weight in a distant band can pull a mark far out, and the centre too.", "Densities of states are of both spins, and are converged to about 5%, except beside narrow peaks and in dips. Those at the Fermi level are averaged over about 0.1 eV, so beside a steep edge they take in its tail.", "The rest of the states lies in shells that aren't named, such as most elements' outer s, or in no orbital, as between the atoms. Most metals' empty p shells aren't projected on, so their neighbours' counts and shares take in part of that weight.", "These states are calculated without spin–orbit coupling, which would split Ir 5d.", "The remaining notes are on the crystal's structure and ground state.", "r²SCAN puts the magnetic metals Cr, Fe and Co too low in energy beside many of their compounds, so one that has been made can seem unstable, most of all where that element is among its competing phases.", "r²SCAN can give a metal moments that are too large, or that the real one lacks, and can choose the wrong order."], "caution": "The crystal's structure or ground state is in some doubt; see the notes after the results.", "structure": {"cell": {"a": 3.597, "b": 3.808, "c": 3.927}, "sites": [["Ti", "1a", 0, 0, 0], ["Co", "1g", 0, 0.5, 0.5], ["Rh", "1f", 0.5, 0.5, 0], ["Ir", "1d", 0.5, 0, 0.5]], "relaxed_in": "r²SCAN", "starting_structure": "a calculated one from the Alexandria database"}, "values": {"filled_shells": {"Ti 3d": {"electrons_per_atom": 2.8, "centre_eV": -2.62, "lower_mark_eV": -5.1, "upper_mark_eV": -0.5}, "Co 3d": {"electrons_per_atom": 7.7, "centre_eV": -2.29, "lower_mark_eV": -4.5, "upper_mark_eV": -0.6}, "Rh 4d": {"electrons_per_atom": 8.3, "centre_eV": -2.94, "lower_mark_eV": -5.1, "upper_mark_eV": -0.9}, "Ir 5d": {"electrons_per_atom": 8.0, "centre_eV": -3.21, "lower_mark_eV": -5.1, "upper_mark_eV": -0.9}}, "states_at_the_fermi_level_per_eV_per_atom": 0.65, "mean_states_per_eV_per_atom_in_ranges_from_the_fermi_level": {"−1.5 to 0 eV": 1.2, "−0.3 to 0 eV": 0.87, "0 to 0.3 eV": 0.54, "0 to 1.5 eV": 0.59}, "shares_at_the_fermi_level_percent": {"Co 3d": 28, "Ir 5d": 23, "Rh 4d": 18, "Ti 3d": 16, "the rest": 15}, "states_at_the_fermi_level_per_eV_per_atom_of_its_element": {"Ti 3d": 0.41, "Co 3d": 0.73, "Rh 4d": 0.47, "Ir 5d": 0.61}}, "ground_state": {"method": "r²SCAN", "program": "our DFT code", "energy_above_hull_meV_per_atom": 48, "magnetic_order": "antiferromagnetic"}, "notes_on_the_results": {"notes": ["Within 1.5 eV of the Fermi level the density of states, per eV and atom and averaged over about 0.1 eV, is highest (1.66) at the lower end of that range. Within 1.5 eV of the Fermi level it is lowest (0.42) at +0.35 eV.", "The remaining notes are on the crystal's structure and ground state.", "Against the structure on which the magnetic orders were first compared, the lowest one's relaxation strains the crystal by up to 2.9%."]}, "run_times": {"this_property": ["Our DFT code, r²SCAN single point with density of states (8 atoms, 450 k-points, 2,754-point k-mesh for the density of states, spin-polarised): 36 s on 16 vCPUs (AMD EPYC)."]}}